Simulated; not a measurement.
{"formula": "Nb4InC2Se", "space_group": "P-6m2", "property": "orbital make-up of the electronic states", "method": {"name": "r²SCAN, with Löwdin's projections of the states", "program": "our DFT code", "known_error": "In our tests on 61 crystals, our DFT code and VASP agreed within 0.05 eV on a centre and 1 point on a share nine times in ten, but another choice of orbitals often changes a share by 10 to 60% of itself, and typically moves a centre by 0.1 eV, or by 0.3 for an early metal's d and 0.7 for a metal's p."}, "notes": ["Our DFT code projects the states on free atoms' orbitals, made orthogonal by Löwdin's method, and our own script averages over energy, so counts and shares are approximate.", "A shell's centre is the mean energy of the middle 80% of its filled states, over all its element's atoms, and its marks are the means around their 10% and 90% points. Its count includes its share of the bonds, so a formally empty shell has one too.", "Energies are from the Fermi level, and states are counted down to −17 eV. A shell may have gaps between its marks, so its centre is a mean and needn't be a level. Weight in a distant band can pull a mark far out, and the centre too.", "Densities of states are of both spins, and are converged to about 5%, except beside narrow peaks and in dips. Those at the Fermi level are averaged over about 0.1 eV, so beside a steep edge they take in its tail.", "The rest of the states lies in shells that aren't named, such as most elements' outer s, or in no orbital, as between the atoms. Most metals' empty p shells aren't projected on, so their neighbours' counts and shares take in part of that weight.", "These states are calculated without spin–orbit coupling, which would split In 5p and Se 4p."], "values": {"filled_shells": {"Nb 4d": {"electrons_per_atom": 4.1, "centre_eV": -3.48, "lower_mark_eV": -8.4, "upper_mark_eV": -0.6}, "In 5s": {"electrons_per_atom": 1.1, "centre_eV": -5.88, "lower_mark_eV": -8.4, "upper_mark_eV": -3.0}, "In 5p": {"electrons_per_atom": 2.1, "centre_eV": -3.06, "lower_mark_eV": -7.1, "upper_mark_eV": -1.1}, "C 2p": {"electrons_per_atom": 3.2, "centre_eV": -4.8, "lower_mark_eV": -6.1, "upper_mark_eV": -3.5}, "Se 4p": {"electrons_per_atom": 4.4, "centre_eV": -5.35, "lower_mark_eV": -7.4, "upper_mark_eV": -2.6}}, "states_at_the_fermi_level_per_eV_per_atom": 0.37, "mean_states_per_eV_per_atom_in_ranges_from_the_fermi_level": {"−1.5 to 0 eV": 0.36, "−0.3 to 0 eV": 0.45, "0 to 0.3 eV": 0.38, "0 to 1.5 eV": 0.59}, "shares_at_the_fermi_level_percent": {"Nb 4d": 79, "C 2p": 5, "In 5p": 5, "Se 4p": 4, "In 5s": 2, "the rest": 5}, "states_at_the_fermi_level_per_eV_per_atom_of_its_element": {"Nb 4d": 0.59, "In 5s": 0.053, "In 5p": 0.15, "C 2p": 0.082, "Se 4p": 0.12}}, "structure": {"cell": {"a": 3.274, "c": 13.18}, "sites": [["Nb", "2g", 0, 0, 0.3531], ["Nb", "2h", "1/3", "2/3", 0.1809], ["In", "1a", 0, 0, 0], ["C", "2i", "2/3", "1/3", 0.2653], ["Se", "1d", "1/3", "2/3", 0.5]], "relaxed_in": "r²SCAN", "starting_structure": "a calculated one from the Open Quantum Materials Database"}, "ground_state": {"method": "r²SCAN", "program": "our DFT code", "energy_above_hull_meV_per_atom": 43, "magnetic_order": "none"}, "notes_on_the_results": {"notes": ["Within 1.5 eV of the Fermi level the density of states, per eV and atom and averaged over about 0.1 eV, is highest (0.85) at the upper end of that range. Within 1.5 eV of the Fermi level it is lowest (0.20) at −1.20 eV."]}, "run_times": {"this_property": ["Our DFT code, r²SCAN single point with density of states (8 atoms, 432 k-points, 2,645-point k-mesh for the density of states): 54 s on 4 vCPUs (AMD EPYC)."]}}